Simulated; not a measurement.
{"formula": "Li4FeNbTe2O12", "space_group": "P1", "property": "band gap", "method": {"name": "HSE06, without phonons or spin–orbit coupling, but for the values that name the coupling", "program": "dft", "known_error": "In our tests on 44 magnetic insulators of 3d metals, HSE06 missed the measured gap, mostly an edge of absorption, by 0.7 eV on average, and was usually too wide."}, "notes": ["Excitations within a partly filled d shell can absorb light far below this gap.", "That is with the moments along c, and is only an estimate, since a magnet's band edges may be other states in the two methods.", "The remaining notes are on the crystal's structure and ground state.", "r²SCAN+U can choose the wrong magnetic order, or give one to a crystal that really has none."], "caution": "The crystal's structure or ground state is in some doubt; see the notes after the results.", "values": {"band_gap_eV": 3.4, "gap_type": null, "least_direct_gap_eV": null, "band_gap_with_spin_orbit_eV": 3.4, "sizes_of_the_largest_moments_within_atomic_spheres_μB": {"Fe": 4.02}}, "structure": {"cell": {"a": 5.09, "b": 5.394, "c": 7.419, "alpha": 85.56, "beta": 89.89, "gamma": 89.93}, "sites": [["Li", "1a", 0, 0, 0], ["Li", "1a", 0.0044, 0.0303, 0.5373], ["Li", "1a", 0.5013, 0.3637, 0.9437], ["Li", "1a", 0.5076, 0.4785, 0.5261], ["Fe", "1a", 0.0031, 0.4442, 0.7315], ["Nb", "1a", 0.5035, 0.9204, 0.2369], ["Te", "1a", 0.0039, 0.4284, 0.2288], ["Te", "1a", 0.4997, 0.9219, 0.7334], ["O", "1a", 0.1286, 0.4082, 0.9893], ["O", "1a", 0.1884, 0.1119, 0.2891], ["O", "1a", 0.2001, 0.7447, 0.6587], ["O", "1a", 0.3151, 0.2241, 0.6688], ["O", "1a", 0.3181, 0.603, 0.2936], ["O", "1a", 0.3774, 0.9294, 0.98], ["O", "1a", 0.6313, 0.9142, 0.4824], ["O", "1a", 0.6694, 0.6089, 0.7825], ["O", "1a", 0.704, 0.2296, 0.16], ["O", "1a", 0.8045, 0.1045, 0.7866], ["O", "1a", 0.8238, 0.7342, 0.1628], ["O", "1a", 0.8786, 0.4073, 0.4686]], "relaxed_in": "r²SCAN+U (U = 2.5 eV on Fe)", "starting_structure": "a calculated one from the Alexandria database"}, "ground_state": {"method": "r²SCAN+U", "program": "dft", "energy_above_hull_meV_per_atom": 13, "band_gap_eV": 2.39, "band_gap_with_spin_orbit_eV": 2.39, "magnetic_order": "antiferromagnetic"}, "notes_on_the_results": {"notes": ["Whether the gap is direct is left open, since the calculated cell, of 40 atoms, is nearly 4 copies of a smaller one, whose bands it folds together.", "Spin–orbit coupling doesn't change the gap in r²SCAN+U on this structure, and so is taken not to change HSE06's.", "The remaining notes are on the crystal's structure and ground state.", "The crystal's relaxation moved far from the starting structure."]}, "run_times": {"this_property": ["HSE06 single point (40 atoms, 16 k-points, spin-polarised): 92 s on 16 vCPUs (AMD EPYC)."]}}